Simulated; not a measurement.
{"formula": "CaMg4Si3", "space_group": "P4/mmm", "property": "surface energy and work function", "of": {"face": "(1 0 0)", "terminations": ["Mg2Si2, with CaMg2Si at 2.22 Å beneath it as cut", "CaMg2Si, with Mg2Si2 at 2.22 Å beneath it as cut"]}, "method": {"name": "r²SCAN on a slab", "program": "dft", "known_error": "In our r²SCAN tests, work functions were 0.2 eV too low on average and up to 0.7 (37 faces of 16 crystals), and five elements' mean surface energies within 21% of measurement; compounds' are untested."}, "notes": ["The surface stress is rough: in our test on one face of a metal, it went from 0.8 to 1.9 N/m with the mesh and the thickness.", "The cut breaks 10.4 Ca–Si (3.35 Å), 10.4 Mg–Mg (3.14 Å), 10.4 Mg–Si (2.70 to 2.73 Å) and 5.2 Ca–Mg (3.52 Å) bonds per nm², for the two new faces together.", "The slab's two sides differ, so its energy and stress are their means, and any pair of numbers is in the order of the terminations.", "The slab is bare and stoichiometric. A learned potential (PET-OMat) chose its cut and starting positions, from which r²SCAN relaxed it, with its middle held. A reconstruction may have been missed, and no other thickness was tried."], "values": {"mean_surface_energy_J_per_m2": 0.96, "work_function_eV": [3.94, 3.57], "mean_tensile_surface_stress_averaged_over_directions_N_per_m": 0.6, "outer_atoms_move_out_from_slab_middle_A": [{"Mg": 0.05, "Si": -0.12}, {"Ca": -0.41, "Mg": 0.1, "Si": 0.1}]}, "structure": {"cell": {"a": 4.436, "c": 8.668}, "sites": [["Ca", "1a", 0, 0, 0], ["Mg", "4i", 0, 0.5, 0.316], ["Si", "1b", 0, 0, 0.5], ["Si", "2h", 0.5, 0.5, 0.1374]], "relaxed_in": "r²SCAN", "starting_structure": "a calculated one from the Alexandria database", "slab": {"atoms": 24, "thickness_A": 13.3, "surface_cell": {"a": 4.44, "b": 8.67, "gamma": 90.0}}}, "ground_state": {"method": "r²SCAN", "program": "dft", "energy_above_hull_meV_per_atom": 23, "magnetic_order": "none"}, "run_times": {"this_property": ["The learned potential PET-OMat, first guess at the structure, which DFT may not use (8 atoms): 10 s on 4 vCPUs (AMD EPYC).", "The learned potential PET-OMat, screening and relaxations of candidate slabs, 3 runs (at most 112 atoms): from 28 s (1 face) to 4.3 min (12 faces) on 16 vCPUs, summing to 5.7 min.", "r²SCAN relaxation in a fixed cell, 3 runs (cell with vacuum): from 41 s (32 atoms, 45 k-points, 5 steps) to 62 s (32 atoms, 27 k-points, 4 steps) on 16 vCPUs (Intel Xeon), summing to 2.4 min.", "r²SCAN single point, 4 runs: from 32 s (16 atoms, 728 k-points) to 71 s (24 atoms, 91 k-points, cell with vacuum) on 16 vCPUs (Intel Xeon), summing to 3.7 min.", "r²SCAN single point, 2 runs (8 atoms, 1,365 k-points): 28 to 43 s each on 4 vCPUs (Intel Xeon).", "Together these used 3.2 vCPU-hours.", "These runs were for 3 cuts of its faces together."]}}